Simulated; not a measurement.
{"formula": "Cs2CaFeI6", "space_group": "C2/m", "property": "effective masses", "method": {"name": "r²SCAN+U+rVV10 without spin–orbit coupling or phonons, as the bare bands' conductivity masses, averaged over each edge's carriers at 300 K", "program": "The DFT code and BoltzTraP2 26.3.1"}, "notes": ["A carrier's mass is the harmonic mean over directions.", "The distance to the next band is the least at one k-point, among the states within 0.1 eV of the edge.", "The masses are averaged over magnetic domains.", "Spin–orbit coupling on its heavy atoms can change the masses markedly.", "The moments are held in their order, which a real crystal may have lost at 300 K. Another order, even of nearly the same energy, can halve or double a heavy mass.", "Values are capped at 50 mₑ. A heavier mass is only rough, and the interpolation's noise can make it far too light.", "These masses can depend strongly on the U, and with the same U two codes differed by a quarter in one of our tests. Real carriers in such a crystal may hop as small polarons, which are left out.", "The remaining notes are on the crystal's structure and ground state.", "In our tests on five chlorides and bromides, the gap in r²SCAN with a U was up to 1.5 eV too narrow.", "With spin–orbit coupling a gap in r²SCAN+U+rVV10 is usually too narrow, so it needn't be nearer the real one than the gap without.", "r²SCAN+U+rVV10 can choose the wrong magnetic order, or give one to a crystal that really has none.", "With a U, an order of the d orbitals can distort a crystal far more than it really does."], "caution": "Some of these results are doubtful; see the notes after them.", "values": {"electron_mass_mₑ": 36, "electron_masses_by_direction_mₑ": {"at 6° from the normal to the bc plane": 18, "along b": 49, "at 6° from c": "over 50"}, "electron_density_of_states_mass_mₑ": 12, "effective_density_of_conduction_states_at_300_K_per_cm3": 9.9e+20, "distance_to_the_next_conduction_band_of_its_spin_eV": 0.11, "hole_mass_mₑ": 1.5, "hole_masses_by_direction_mₑ": {"along a": 0.71, "along b": 1.7, "normal to the ab plane": 12}, "hole_density_of_states_mass_mₑ": 3.5, "effective_density_of_valence_states_at_300_K_per_cm3": 1.6e+20, "distance_to_the_next_valence_band_of_its_spin_eV": 0.01}, "structure": {"cell": {"a": 14.274, "b": 8.218, "c": 7.059, "beta": 92.01}, "sites": [["Cs", "4i", 0.3315, 0, 0.2508], ["Ca", "2a", 0, 0, 0], ["Fe", "2c", 0, 0, 0.5], ["I", "4i", 0.169, 0, 0.7457], ["I", "8j", 0.0836, 0.2511, 0.278]], "relaxed_in": "r²SCAN+U+rVV10 (U = 2.5 eV on Fe)", "starting_structure": "a calculated one from the Alexandria database"}, "ground_state": {"method": "r²SCAN+U+rVV10", "program": "dft", "energy_above_hull_meV_per_atom": 11, "magnetic_order": "antiferromagnetic"}, "notes_on_the_results": {"notes": ["Electrons: 18.1 mₑ at 6° from the normal to the bc plane, 49.1 along b and 130 at 6° from c, with a harmonic mean of 35.9. Their density-of-states mass, with all bands and valleys, is 11.6 mₑ. At the edge's own wavevector, the next band of its spin lies 0.15 eV higher. Among the states within 0.1 eV of the edge, that vertical distance falls to about 0.11 eV.", "The magnetic cell is twice as large as the crystal's primitive cell. That folds the bands, so the next band can be the same one, brought from another wavevector.", "The remaining notes are on the crystal's structure and ground state.", "The crystal's relaxation began in space group P-3m1 with 10 atoms in the primitive cell, and didn't keep that symmetry.", "The ground state's band edges weren't searched for again with spin–orbit coupling, so its gap with that may be too wide."], "on_the_method": {"known_error": "We have no test on magnets or on bands as narrow as its electrons', whose masses depend strongly on the functional and the U, and whose real carriers often hop as small polarons."}}, "run_times": {"this_property": ["r²SCAN+U+rVV10 single point with band energies, 5 runs (20 atoms, 64 k-points, spin-polarised): from 89 s (bands at 38 k-points) to 12 min (bands at 268 k-points) on 16 vCPUs, summing to 21 min.", "BoltzTraP2, band interpolation and Boltzmann transport (20 atoms, 22 bands, 563 irreducible k-points): 10 s on 4 vCPUs (AMD EPYC).", "Together these used 5.6 vCPU-hours."]}}